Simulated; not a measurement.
{"molecule": "WOF2", "what": "The cross section and rate for the ionisation of difluorooxotungsten by electrons, with its polarisability, in the gas", "formula": "F2OW", "about": "Each species is calculated as one molecule in vacuum, in its lowest form found. Molecules are chosen to fill series, and some have never been made.", "series": ["The ions of MOF2, in the gas", "The ions of W(O)X2, in the gas", "The ions of WOₙF2, in the gas", "The ions of WOFₙ, in the gas"], "method": {"structure": "The lowest form found of the neutral, a singlet, from starts that the learned potential OrbMol-v2 proposed. It was relaxed in ωB97X-D3(BJ), in PySCF.", "cross_section": "The binary-encounter-Bethe (BEB) model of Kim and Rudd (Phys. Rev. A 50, 3954), a formula with no fitted constant, on the binding and kinetic energies of Hartree–Fock orbitals from PySCF 2.15.1. Those are in def2-TZVP. The level with the largest share (99%) of the orbital that ωB97X-D3(BJ)'s ion lacks is moved to ωB97M-V's vertical ionisation energy, as is any that lies above that, and the others keep Hartree–Fock's energies, which are often too deep. The rates depend strongly on those levels, so they're rougher than the peak. It's the total over all the ions that a collision gives, but leaves out excitation followed by autoionisation. Orbitals of like energies are listed together. Atoms beyond Ne have that basis uncontracted, and SBKJC core potentials, after Huo and Kim (Chem. Phys. Lett. 319, 576). Ionisation from those cores is left out.", "on_G₀W₀'s_levels": "The same sum, on ωB97X-D3(BJ)'s orbitals in that basis, with their binding energies from PySCF's G₀W₀ (density-fitted, by analytic continuation), and with no level moved. Each estimates a band of the photoelectron spectrum, without spin–orbit coupling, though beyond about 20 eV a real band often breaks up into satellites. Levels that DFT puts deeper than 40 eV only keep DFT's energies, and are marked so. A level's make-up is Löwdin's, in the free atoms' orbitals.", "dipole_and_polarisability": "ωB97M-V without its VV10 term, in PySCF, with all electrons in x2c-TZVPPall and diffuse functions. The polarisability is the electronic part alone, from the dipole in small static fields."}, "checks_against_measurements": ["On 1 measured peak cross section of a transition metal's compound, BEB on Hartree–Fock's levels is off by 0.30 Å² (2.0%), but that is too few to judge. BEB on G₀W₀'s levels is off by 9.7%.", "The rates, and the cross sections away from the peak, aren't checked.", "On 23 measured first photoelectron bands of transition metals' compounds (mostly closed shells), G₀W₀ is off by a mean of 0.25 eV (2.6%) and at most 0.7 eV, which passes the limit of 5% that was set beforehand. Their deeper levels aren't checked.", "On 16 measured polarisabilities (of hydrides, halides, three metallocenes and OsO4), ωB97M-V is off by a mean of 0.31 Å³ (3.6%), which passes the limit of 6% that was set beforehand, as do its trends. It had no case like this one, so this counts as unchecked."], "vertical_ionisation_energy_eV": {"ωB97M-V": 9.46, "PBE0-D3(BJ)": 9.28, "r²SCAN-D4": 9.12, "B2GP-PLYP-D3(BJ)": 9.3, "CCSD(T)": 9.35}, "Hartree–Fock_orbitals_[binding_eV,kinetic_eV,electrons]": [[10.1, 37.2, 2, "moved to the ionisation energy"], [14.8, 60.7, 2], [14.9, 53.6, 2], [15.9, 69.4, 2], [18.6, 82.9, 4], [19.0, 78.6, 4], [19.9, 77.3, 2], [20.6, 79.7, 2], [34.5, 82.5, 2], [43.3, 106.4, 4], [56.5, 50.3, 2], [57.9, 50.0, 4], [97.5, 36.8, 2], [560.8, 794.6, 2], [716.5, 1013.4, 4]], "BEB_cross_section_Å²": {"10 eV": 0.0727, "12 eV": 0.357, "15 eV": 0.746, "20 eV": 1.76, "30 eV": 3.92, "50 eV": 6.03, "70 eV": 6.84, "100 eV": 7.14, "200 eV": 6.34, "500 eV": 4.09, "1000 eV": 2.59}, "its_peak": {"eV": 102, "Å²": 7.14}, "BEB_rate_coefficient_for_Maxwellian_electrons_m³_per_s": {"kT = 2 eV": {"value": 1.6e-16, "with_the_methods'_highest_and_lowest_ionisation_energies": [1.6e-16, 2e-16]}, "kT = 3 eV": {"value": 1.2e-15, "with_the_methods'_highest_and_lowest_ionisation_energies": [1.2e-15, 1.3e-15]}, "kT = 5 eV": {"value": 7.2e-15, "with_the_methods'_highest_and_lowest_ionisation_energies": [7.2e-15, 7.9e-15]}, "kT = 10 eV": {"value": 4e-14, "with_the_methods'_highest_and_lowest_ionisation_energies": [4e-14, 4.2e-14]}}, "on_G₀W₀'s_levels": {"G₀W₀_levels_[binding_eV,kinetic_eV,electrons,make-up]": [[9.0, 34.6, 2, "62% W 5d, 33% W 6s"], [13.6, 65.8, 2, "73% O 2p"], [14.0, 57.0, 2, "71% O 2p, 22% W 5d"], [14.2, 73.0, 2, "64% O 2p"], [16.3, 83.6, 4, "94% F 2p"], [16.7, 77.8, 4, "83% F 2p"], [17.6, 75.2, 2, "70% F 2p, 20% W 5d"], [18.1, 79.9, 2, "81% F 2p"], [29.3, 84.2, 2, "80% O 2s"], [37.3, 107.9, 4, "90% F 2s"], [50.9, 50.6, 2, "100% W 5p", "DFT's"], [52.2, 49.7, 4, "94% W 5p", "DFT's"], [87.3, 37.3, 2, "98% W 5s", "DFT's"], [524.5, 793.9, 2, "100% O 1s", "DFT's"], [675.0, 1012.9, 4, "100% F 1s", "DFT's"]], "BEB_cross_section_Å²": {"10 eV": 0.172, "12 eV": 0.507, "15 eV": 1.06, "20 eV": 2.54, "30 eV": 5.01, "50 eV": 7.32, "70 eV": 8.17, "100 eV": 8.42, "200 eV": 7.34, "500 eV": 4.68, "1000 eV": 2.94}, "its_peak": {"eV": 96, "Å²": 8.42}, "BEB_rate_coefficient_for_Maxwellian_electrons_m³_per_s": {"kT = 2 eV": 2.4e-16, "kT = 3 eV": 1.7e-15, "kT = 5 eV": 9.9e-15, "kT = 10 eV": 5.1e-14}, "agreement": "Its first level, at 8.95 eV, is 4% below ωB97M-V's vertical ionisation energy without its spin–orbit shift. Its peak is 18% above that on Hartree–Fock's levels, and its rate at kT = 3 eV is 44% above theirs."}, "in_ωB97M-V": {"dipole_moment_D": 1.48, "mean_polarisability_Å³": 6.58}, "atoms_in_ωB97X-D3(BJ)_Å": "W 0.000 0.000 0.000; O 0.786 -0.978 -1.101; F 0.131 1.796 -0.370; F -0.837 -0.924 1.352", "run_times": ["ωB97X-D3(BJ) relaxations of a neutral species, with its vibrations, and its single points in four functionals and with spin–orbit coupling, and its ions at that structure, its Hartree–Fock orbitals and its dipole in small fields, in PySCF (4 atoms): 326 s on 4 vCPUs (AMD EPYC).", "ωB97X-D3(BJ) single points of a neutral and its cation, with the neutral's Hartree–Fock orbitals and G0W0 levels, in PySCF (4 atoms): 21 s on 4 vCPUs (Intel Xeon)."]}